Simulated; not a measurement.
{"formula": "Mg2Pd5SnSi2", "space_group": "P4/mbm", "property": "Bader charges", "method": {"name": "r²SCAN, with Bader's analysis of the density", "program": "our DFT code", "known_error": "In our tests on over 100 crystals, our DFT code's and VASP's mean charges of an element differed by 0.01 e in the median, and by about 0.3 e at most, in perchlorates, where our DFT code's match a calculation with all the electrons."}, "notes": ["Sites are numbered by element in the order of the structure's list, and are given only where an element's atoms differ by 0.05 e or more.", "A Bader charge is not an oxidation state: in a salt it's usually smaller, and in an alloy it also counts how the atoms share the space.", "Our own script averages the atoms' charges, and gives any maximum of the density on a bond between two like atoms of a non-metal or metalloid to those atoms.", "Electrons between the atoms, as in an electride, count as an atom's unless the density has a maximum there.", "The values leave out spin–orbit coupling."], "values": {"mean_charges_e": {"Mg": 1.64, "Pd": -0.9, "Sn": 0.46, "Si": 0.39}, "charges_of_unlike_sites_e": {"Pd1": -1.06, "Pd2": -0.87}, "mean_basin_volumes_Å3": {"Mg": 6.2, "Pd": 21.0, "Sn": 18.9, "Si": 13.4}}, "structure": {"cell": {"a": 9.661, "c": 3.496}, "sites": [["Mg", "4g", 0.1717, 0.6717, 0], ["Pd", "2c", 0, 0.5, 0.5], ["Pd", "8j", 0.0752, 0.2104, 0.5], ["Sn", "2a", 0, 0, 0], ["Si", "4g", 0.3742, 0.8742, 0]], "relaxed_in": "r²SCAN", "starting_structure": "a calculated one from the Alexandria database"}, "ground_state": {"method": "r²SCAN", "program": "our DFT code", "energy_above_hull_meV_per_atom": 69, "magnetic_order": "none"}, "run_times": {"this_property": ["Our DFT code, r²SCAN single point with Bader charges (20 atoms, 288 k-points): 35 s on 16 vCPUs (Intel Xeon)."]}}